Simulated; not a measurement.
{"formula": "LuCoC", "space_group": "P4_2/mmc", "property": "magnetic ground state among collinear orders", "method": {"name": "r²SCAN", "program": "dft", "known_error": "On metals of V to Ni other than oxides and halides in our tests, it told rightly whether a magnet has a net moment or is an antiferromagnet in 82 of 96, made strong magnets' net moments 14% too large on average, and gave moments to 13 of 22 that have no magnetic order. Its competing phases and elements may have used one too. Put on one zero, their energies agreed within 0.13 meV per atom in nine of ten, but about one magnetic run in fifty ended in another state."}, "notes": ["The moments are spins alone, and a site's is that within a sphere whose radius is about 0.4 of its atom's shortest bond.", "r²SCAN can give a metal moments that are too large, or that the real one lacks, and can choose the wrong order."], "caution": "Some of these results are doubtful; see the notes after them.", "structure": {"cell": {"a": 3.598, "c": 6.606}, "sites": [["Lu", "2e", 0, 0, 0.25], ["Co", "2b", 0.5, 0.5, 0], ["C", "2c", 0, 0.5, 0]], "relaxed_in": "r²SCAN", "starting_structure": "a calculated one from the Materials Project"}, "values": {"magnetic_order": "antiferromagnetic", "kind_of_order_is_decided_in_this_method": true, "net_moment_μB_per_formula_unit": 0.0, "site_moments_μB": {"Co": [1.31, -1.31]}, "list_of_orders": [{"order": "the ground state's order (spins opposed in half of the Co–Co pairs at 3.30 Å, all of the bridged Co–Co pairs at 3.59 Å, none of the other Co–Co pairs at 3.59 Å and all of the Co–Co pairs at 6.59 Å)", "energy_meV_per_magnetic_atom": -52}, {"order": "spins opposed in half of the Co–Co pairs at 3.30 Å, all of the bridged Co–Co pairs at 3.59 Å, none of the other Co–Co pairs at 3.59 Å and none of the Co–Co pairs at 6.59 Å", "energy_meV_per_magnetic_atom": -51}, {"order": "spins opposed in all of the Co–Co pairs at 3.30 Å, all of the bridged Co–Co pairs at 3.59 Å, all of the other Co–Co pairs at 3.59 Å and none of the Co–Co pairs at 6.59 Å", "energy_meV_per_magnetic_atom": -40}, {"order": "parallel spins (1.0 μB on Co)", "energy_meV_per_magnetic_atom": 0}]}, "ground_state": {"method": "r²SCAN", "program": "dft", "energy_above_hull_meV_per_atom": 0}, "notes_on_the_results": {"notes": ["By their coarse meshes of k-points, the list's energies can be several meV off.", "Spins are opposed in half of the Co–Co pairs at 3.30 Å and in half at 3.60 Å.", "This is the lowest state found from 12 collinear starts. The list's distances and energies, per Co, are from rougher runs with fewer k-points, on the structure relaxed from parallel spins. With the two compared states relaxed and with the full k-points, this state lies 55 meV per Co below parallel spins. The list leaves out further states, from −37 up."]}}